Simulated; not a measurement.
{"formula": "KHS2O7", "space_group": "P2_1/c", "property": "orbital make-up of the electronic states", "method": {"name": "r²SCAN, with Löwdin's projections of the states", "program": "our DFT code", "known_error": "In our tests on 61 crystals, our DFT code and VASP agreed within 0.05 eV on a centre and 1 point on a share nine times in ten, but another choice of orbitals often changes a share by 10 to 60% of itself, and typically moves a centre by 0.1 eV, or by 0.3 for an early metal's d and 0.7 for a metal's p."}, "notes": ["Our DFT code projects the states on free atoms' orbitals, made orthogonal by Löwdin's method, and our own script averages over energy, so counts and shares are approximate.", "A shell's centre is the mean energy of the middle 80% of its filled states, over all its element's atoms, and its marks are the means around their 10% and 90% points. Its count includes its share of the bonds, so a formally empty shell has one too.", "Energies are from the valence-band top, and states are counted down to −12 eV, or −17 for K 3p. A shell may have gaps between its marks, so its centre is a mean and needn't be a level. Weight in a distant band can pull a mark far out, and the centre too.", "The shares of the highest filled and the lowest empty state are means over any states that are degenerate with them. Those within 0.3 eV can differ, since a flatter band nearby can outweigh that state.", "The remaining notes are on the crystal's structure and ground state.", "The gap in r²SCAN is typically 20 to 30% too narrow, by our tests."], "caution": "Some of these results are doubtful; see the notes after them.", "structure": {"cell": {"a": 7.229, "b": 10.523, "c": 8.332, "beta": 107.99}, "sites": [["K", "4e", 0.158, 0.2041, 0.0375], ["H", "4e", 0.3971, 0.554, 0.2144], ["S", "4e", 0.1716, 0.5571, 0.8868], ["S", "4e", 0.4076, 0.5986, 0.6696], ["O", "4e", 0.0083, 0.6286, 0.7845], ["O", "4e", 0.1789, 0.0753, 0.3466], ["O", "4e", 0.2286, 0.5989, 0.5349], ["O", "4e", 0.2211, 0.5871, 0.0652], ["O", "4e", 0.3685, 0.6226, 0.8453], ["O", "4e", 0.4415, 0.1868, 0.8276], ["O", "4e", 0.4831, 0.0394, 0.1834]], "relaxed_in": "r²SCAN", "starting_structure": "a calculated one from the Materials Project"}, "values": {"filled_shells": {"K 3p": {"electrons_per_atom": 6.0, "centre_eV": -10.29, "lower_mark_eV": -10.4, "upper_mark_eV": -10.2}, "H 1s": {"electrons_per_atom": 0.4, "centre_eV": -8.7, "lower_mark_eV": -10.8, "upper_mark_eV": -4.1}, "S 3p": {"electrons_per_atom": 1.4, "centre_eV": -6.34, "lower_mark_eV": -10.5, "upper_mark_eV": -3.2}, "O 2p": {"electrons_per_atom": 4.8, "centre_eV": -2.87, "lower_mark_eV": -7.2, "upper_mark_eV": -0.6}}, "shares_within_0.3_eV_of_the_valence_band_top_percent": {"O 2p": 99, "the rest": 1}, "shares_within_0.3_eV_of_the_conduction_band_bottom_percent": {"O 2p": 17, "S 3p": 5, "H 1s": 3, "the rest": 76}, "shares_of_the_highest_filled_state_percent": {"O 2p": 99, "the rest": 1}, "shares_of_the_lowest_empty_state_percent": {"O 2p": 14, "S 3p": 3, "H 1s": 3, "the rest": 80}}, "ground_state": {"method": "r²SCAN", "program": "our DFT code", "energy_above_hull_meV_per_atom": 0, "magnetic_order": "none"}, "notes_on_the_results": {"notes": ["What a shell has below the lowest energy that is counted, as in the 2s bands of N, O and F, is left out, so its count can be short. That limit may run through a band here, so the marks and centres of H 1s and S 3p may depend on it.", "The highest energy at which K 3p holds most of the states is −10.16 eV, and the next band begins 0.35 eV above that.", "The rest of the states lies in shells that aren't named, such as most elements' outer s, or in no orbital, as between the atoms. At the conduction-band bottom it is so large that the named shells are a poor description. Most metals' empty p shells aren't projected on, so their neighbours' counts and shares take in part of that weight."]}, "run_times": {"this_property": ["Our DFT code, r²SCAN single point with density of states (44 atoms, 48 k-points, 336-point k-mesh for the density of states): 2.4 min on 16 vCPUs (AMD EPYC)."]}}